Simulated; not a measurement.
{"formula": "V2W2Cr", "space_group": "C2/m", "property": "orbital make-up of the electronic states", "method": {"name": "r²SCAN, with Löwdin's projections of the states", "program": "our DFT code", "known_error": "In our tests on 61 crystals, our DFT code and VASP agreed within 0.05 eV on a centre and 1 point on a share nine times in ten, but another choice of orbitals often changes a share by 10 to 60% of itself, and typically moves a centre by 0.1 eV, or by 0.3 for an early metal's d and 0.7 for a metal's p."}, "notes": ["Our DFT code projects the states on free atoms' orbitals, made orthogonal by Löwdin's method, and our own script averages over energy, so counts and shares are approximate.", "A shell's centre is the mean energy of the middle 80% of its filled states, over all its element's atoms, and its marks are the means around their 10% and 90% points. Its count includes its share of the bonds, so a formally empty shell has one too.", "Energies are from the Fermi level, and states are counted down to −17 eV. A shell may have gaps between its marks, so its centre is a mean and needn't be a level. Weight in a distant band can pull a mark far out, and the centre too.", "Densities of states are of both spins, and are converged to about 5%, except beside narrow peaks and in dips. Those at the Fermi level are averaged over about 0.1 eV, so beside a steep edge they take in its tail.", "The rest of the states lies in shells that aren't named, such as most elements' outer s, or in no orbital, as between the atoms. Most metals' empty p shells aren't projected on, so their neighbours' counts and shares take in part of that weight.", "These states are calculated without spin–orbit coupling, which would split W 5d.", "The remaining notes are on the crystal's structure and ground state.", "r²SCAN puts the magnetic metals Cr, Fe and Co too low in energy beside many of their compounds, so one that has been made can seem unstable, most of all where that element is among its competing phases."], "values": {"filled_shells": {"V 3d": {"electrons_per_atom": 3.9, "centre_eV": -1.65, "lower_mark_eV": -3.8, "upper_mark_eV": -0.4}, "W 5d": {"electrons_per_atom": 5.0, "centre_eV": -2.51, "lower_mark_eV": -4.3, "upper_mark_eV": -0.8}, "Cr 3d": {"electrons_per_atom": 5.2, "centre_eV": -1.72, "lower_mark_eV": -3.7, "upper_mark_eV": -0.5}}, "states_at_the_fermi_level_per_eV_per_atom": 0.56, "mean_states_per_eV_per_atom_in_ranges_from_the_fermi_level": {"−1.5 to 0 eV": 1.35, "−0.3 to 0 eV": 0.79, "0 to 0.3 eV": 0.49, "0 to 1.5 eV": 0.65}, "shares_at_the_fermi_level_percent": {"V 3d": 48, "W 5d": 18, "Cr 3d": 16, "the rest": 17}, "states_at_the_fermi_level_per_eV_per_atom_of_its_element": {"V 3d": 0.67, "W 5d": 0.26, "Cr 3d": 0.45}}, "structure": {"cell": {"a": 9.12, "b": 4.254, "c": 7.479, "beta": 106.48}, "sites": [["V", "4i", 0.0451, 0, 0.3469], ["V", "4i", 0.1527, 0, 0.0495], ["W", "4i", 0.3455, 0, 0.4475], ["W", "4i", 0.452, 0, 0.1496], ["Cr", "4i", 0.2502, 0, 0.7504]], "relaxed_in": "r²SCAN", "starting_structure": "a calculated one from the Alexandria database"}, "ground_state": {"method": "r²SCAN", "program": "our DFT code", "energy_above_hull_meV_per_atom": 63, "magnetic_order": "none"}, "notes_on_the_results": {"notes": ["Within 1.5 eV of the Fermi level the density of states, per eV and atom and averaged over about 0.1 eV, is highest (1.72) at −0.90 eV. It stays above half of that from −2.48 to −0.18 eV, which reaches beyond those 1.5 eV. Within 1.5 eV of the Fermi level it is lowest (0.44) at +0.55 eV."]}, "run_times": {"this_property": ["Our DFT code, r²SCAN single point with density of states (10 atoms, 405 k-points, 2,601-point k-mesh for the density of states): 38 s on 16 vCPUs (AMD EPYC)."]}}